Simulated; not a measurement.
{"layers_of": "OH", "formula": "HO", "series": "Only the coverage changes.", "face": "NbSi₂(10-12)", "about": "Part of a network of reactions for the thermal atomic layer deposition of NbSi2 on itself. The slab was cut from the crystal at rev-vdW-DF2's lattice (a = 4.810, c = 6.607 Å), and is 7.6 Å thick, with its lowest 52% of atoms held and Si outermost. In rev-vdW-DF2 it had the lowest surface energy, by only 1 to 3%, of 24 endings of 6 low-index faces that aren't polar, each in its smallest cell, at chemical potentials midway between those of the film's equilibria with its two neighbouring solids. In rev-vdW-DF2's tests of this slab with Cl, CO and an adatom, a finer k-mesh than the energies' moved an energy of adsorption by up to 0.006 eV (0.5%), a wider cell (where the site was the same) by 0.01 eV (1.0%), and more held layers by 0.03 eV (2.5%), where the percentages are of those energies' mean size.", "method": "Plane-wave PAW DFT in our DFT code. rev-vdW-DF2 made the structures and vibrations, from starts that learned potentials proposed, and r²SCAN+rVV10, optB88-vdW and RPBE are single points on those structures. optB88-vdW is close kin to rev-vdW-DF2, so their agreement shows little. RPBE has no dispersion, so it binds large fragments too weakly, to the slab and to each other. A star marks what is adsorbed. Energies are electronic, with no zero-point energy unless they say so. PET-MAD ran with D3 dispersion. The slab is Nb27Si60, with its lowest 45 atoms held, in a cell of 1.53 nm² by 25 Å, with a dipole correction. Its k-mesh is 2×2 shifted for structures and 3×3 shifted for energies, which are extrapolated from a Gaussian smearing of 0.2 eV. Each energy had a search for lower electronic states. rev-vdW-DF2's also tested for a magnet, and the other methods have spin only where it found one. Each layer is the lowest that was found with every copy whole and touching the slab, and with no atom of the slab over about 1.8 Å from its site. It has to repeat with the cell, so an order that doesn't fit is missed. Copies may not come within bonding distance, of about 1.25 single bonds, except by metal, Si or B atoms, or as bare P. Nothing here tests a layer against breaking up, or against a compound of the film.", "known_errors": ["Against 9 binding energies of H, O and small molecules on Ru, Rh and Ir, derived from measurements, the mean absolute error was 0.33 eV (29% of the mean size) in rev-vdW-DF2, 0.49 (43%) in r²SCAN+rVV10, 0.33 (29%) in optB88-vdW and 0.29 (25%) in RPBE. In rev-vdW-DF2, all of them were too strong. RPBE's error is mostly that of NH₃ and two alkanes, which it binds too weakly or not at all. In rev-vdW-DF2, 7 differences between them of over 0.2 eV (0.61 on average) were 25% off, and 100% had the right sign. So rev-vdW-DF2 missed our pass mark (0.2 eV and 25%, with differences under 50% off and 85% right in sign). Trends between faces are barely tested. No measured case had a halogen, a precursor or a large ligand, or was on Mo or a compound.", "Against the 7 densest layers seen in vacuum on Ru and Rh, the mean absolute error was 0.10 of a layer (17% of the mean size) in rev-vdW-DF2, 0.14 (23%) in r²SCAN+rVV10, 0.10 (17%) in optB88-vdW and 0.08 (14%) in RPBE. Ours end where one more molecule binds by under 30 kT, partly at assumed temperatures, and Cl's and Br's were 56% and 31% too dense in rev-vdW-DF2, though slow sticking may limit the measured ones. Against 2 measured falls of binding with coverage on Ru, the mean absolute error was 0.18 eV (41% of the mean size) in rev-vdW-DF2, 0.15 (34%) in r²SCAN+rVV10, 0.18 (40%) in optB88-vdW and 0.07 (16%) in RPBE. So rev-vdW-DF2 met our pass mark (20% in the layers, and 0.2 eV and 50% in the falls). No measured case was of a large ligand, or on Mo or a compound.", "For 42 random fragments and faces, a search twice as long from another seed differed by 0.010 eV a copy on average over 216 counts (4% of their mean change with coverage), and 0.24 at worst, where no atom of the slab had moved by over 0.8 Å. Where one had, it was 0.037 eV a copy on average over 69 counts (11% of their mean change with coverage), and 0.23 at worst.", "In 54 random cases with no spin in the narrower cells, VASP's r²SCAN+rVV10 gave the changes in a copy's mean energy with coverage within 0.011 eV of this program's on average (2.4% of their mean size), and 0.05 eV at worst."], "search": "At each count the learned potential PET-MAD began 80 to 96 relaxations, of ordered and random arrangements and of changes to the lowest. Another learned potential also ranked the lowest, with short anneals. DFT relaxed up to 5 of each count, and a lower one may exist.", "reaction": "H2O(g) → OH* + 0.5 H2(g)", "how_to_read": "A further copy's energy is the mean for those added since the row before. Structures have z from the clean slab's highest atom. Distances between copies leave out H. Only the last listed copy vibrates, with everything else still, and it needn't be a typical one.", "clean_face_in_rev-vdW-DF2": {"sides_Å": [[14.34, 0.0], [-4.66, 10.7]], "repeats_of_its_smallest_cell": 3, "work_function_eV": 4.98}, "layers": [{"copies": 1, "per_nm²": 0.7, "each_further_copy_eV": {"rev-vdW-DF2": -1.25, "r²SCAN+rVV10": -1.38, "optB88-vdW": -1.3, "RPBE": -0.83, "range": "0.55 eV, 46% of their mean size (0.13 eV without RPBE)", "signs": "agree"}, "in_rev-vdW-DF2": {"copies_by_their_bonds": {"O to 1 Nb and 1 Si": 1}, "bonds_to_the_slab_Å": {"O–Nb": "2.30", "O–Si": "1.75"}, "mean_bader_charge_e": -0.79, "work_function_eV": 4.76, "largest_move_of_a_slab_atom_Å": 0.17, "the_last_copy's_wavenumbers_cm-1": "172 279 475 543 791 3602"}}, {"copies": 3, "per_nm²": 2.0, "each_further_copy_eV": {"rev-vdW-DF2": -1.24, "r²SCAN+rVV10": -1.38, "optB88-vdW": -1.29, "RPBE": -0.83, "range": "0.55 eV, 46% of their mean size (0.14 eV without RPBE)", "signs": "agree"}, "in_rev-vdW-DF2": {"copies_by_their_bonds": {"O to 1 Nb and 1 Si": 3}, "bonds_to_the_slab_Å": {"O–Nb": "2.33", "O–Si": "1.75"}, "to_the_nearest_other_copy_Å": "4.81", "mean_bader_charge_e": -0.8, "work_function_eV": 4.42, "largest_move_of_a_slab_atom_Å": 0.17, "the_last_copy's_wavenumbers_cm-1": "174 265 495 549 793 3581", "structure_Å": "O 9.82 3.99 1.11; H 9.43 4.80 1.51; O -1.30 7.56 1.11; H -1.68 8.36 1.51; O 6.59 0.42 1.11; H 6.20 1.23 1.51"}}, {"copies": 6, "per_nm²": 3.9, "each_further_copy_eV": {"rev-vdW-DF2": -1.07, "r²SCAN+rVV10": -1.19, "optB88-vdW": -1.11, "RPBE": -0.63, "range": "0.56 eV, 56% of their mean size (0.12 eV without RPBE)", "signs": "agree"}, "in_rev-vdW-DF2": {"copies_by_their_bonds": {"O to 1 Nb and 1 Si": 6}, "bonds_to_the_slab_Å": {"O–Nb": "2.36 to 2.41", "O–Si": "1.74 to 1.76"}, "to_the_nearest_other_copy_Å": "3.28", "mean_bader_charge_e": -0.81, "work_function_eV": 4.07, "largest_move_of_a_slab_atom_Å": 0.19, "the_last_copy's_wavenumbers_cm-1": "163 229 501 550 829 3489"}}, {"copies": 9, "per_nm²": 5.9, "each_further_copy_eV": {"rev-vdW-DF2": -0.97, "r²SCAN+rVV10": -1.04, "optB88-vdW": -1.05, "RPBE": -0.62, "range": "0.43 eV, 47% of their mean size (0.08 eV without RPBE)", "signs": "agree"}, "in_rev-vdW-DF2": {"copies_by_their_bonds": {"O to 1 Nb and 1 Si": 7, "O to 1 Si": 2}, "bonds_to_the_slab_Å": {"O–Nb": "2.33 to 2.38", "O–Si": "1.69 to 1.78"}, "to_the_nearest_other_copy_Å": "2.63 to 3.64", "mean_bader_charge_e": -0.8, "work_function_eV": 4.03, "largest_move_of_a_slab_atom_Å": 0.24, "the_last_copy_is_bonded": "O to 1 Nb and 1 Si", "the_last_copy's_wavenumbers_cm-1": "233 337 538 792 963 3355"}}, {"copies": 12, "per_nm²": 7.8, "in_rev-vdW-DF2": {"copies_by_their_bonds": {"O to 1 Si": 5, "O to 1 Nb and 1 Si": 5, "O to 2 Nb and 1 Si": 2}, "bonds_to_the_slab_Å": {"O–Nb": "2.27 to 2.50", "O–Si": "1.69 to 1.81"}, "to_the_nearest_other_copy_Å": "2.48 to 3.66", "mean_bader_charge_e": -0.8, "work_function_eV": 3.82, "largest_move_of_a_slab_atom_Å": 1.22, "the_last_copy_is_bonded": "O to 2 Nb and 1 Si", "the_last_copy's_wavenumbers_cm-1": "286 396 464 707 950 3420"}}, {"copies": 15, "per_nm²": 9.8, "in_rev-vdW-DF2": {"copies_by_their_bonds": {"O to 1 Si": 9, "O to 1 Nb and 1 Si": 3, "O to 2 Nb and 1 Si": 3}, "bonds_to_the_slab_Å": {"O–Nb": "2.27 to 2.45", "O–Si": "1.68 to 1.82"}, "to_the_nearest_other_copy_Å": "2.51 to 3.22", "mean_bader_charge_e": -0.81, "work_function_eV": 3.65, "largest_move_of_a_slab_atom_Å": 1.28, "the_last_copy_is_bonded": "O to 1 Si", "the_last_copy's_wavenumbers_cm-1": "197 261 450 549 926 3364"}}, {"copies": 18, "per_nm²": 11.7, "in_rev-vdW-DF2": {"copies_by_their_bonds": {"O to 1 Si": 11, "O to 1 Nb and 1 Si": 4, "O to 2 Nb and 1 Si": 3}, "bonds_to_the_slab_Å": {"O–Nb": "2.25 to 2.49", "O–Si": "1.68 to 1.82"}, "to_the_nearest_other_copy_Å": "2.48 to 3.38", "mean_bader_charge_e": -0.81, "work_function_eV": 3.66, "largest_move_of_a_slab_atom_Å": 1.38, "the_last_copy_is_bonded": "O to 1 Si", "the_last_copy's_wavenumbers_cm-1": "172 223 377 552 879 3499"}}, {"copies": 21, "per_nm²": 13.7, "in_rev-vdW-DF2": {"copies_by_their_bonds": {"O to 1 Si": 12, "O to 1 Nb and 1 Si": 5, "O to 2 Nb and 1 Si": 4}, "bonds_to_the_slab_Å": {"O–Nb": "2.25 to 2.44", "O–Si": "1.65 to 1.82"}, "to_the_nearest_other_copy_Å": "2.40 to 3.12", "mean_bader_charge_e": -0.8, "work_function_eV": 3.89, "largest_move_of_a_slab_atom_Å": 1.51, "the_last_copy_is_bonded": "O to 1 Nb and 1 Si", "the_last_copy's_wavenumbers_cm-1": "287 432 675 962 1284 2436"}}, {"per_nm²": 15.6, "in_rev-vdW-DF2": {"copies_by_their_bonds": {"O to 1 Si": 13, "O to 2 Nb and 1 Si": 4, "O to 1 Nb and 1 Si": 3, "O to 2 Si": 2, "O to 2 Nb": 2}, "bonds_to_the_slab_Å": {"O–Nb": "2.25 to 2.44", "O–Si": "1.67 to 1.90"}, "to_the_nearest_other_copy_Å": "2.49 to 2.79", "mean_bader_charge_e": -0.8, "work_function_eV": 3.54, "largest_move_of_a_slab_atom_Å": 1.37, "the_last_copy_is_bonded": "O to 1 Si", "the_last_copy's_wavenumbers_cm-1": "206 287 496 566 891 3617"}}, {"copies": 30, "per_nm²": 19.6, "in_rev-vdW-DF2": {"copies_by_their_bonds": {"O to 1 Si": 17, "O to 1 Nb and 1 Si": 11, "O to 2 Nb and 1 Si": 2}, "bonds_to_the_slab_Å": {"O–Nb": "2.11 to 2.50", "O–Si": "1.67 to 1.79"}, "to_the_nearest_other_copy_Å": "2.42 to 2.63", "mean_bader_charge_e": -0.8, "work_function_eV": 3.46, "largest_move_of_a_slab_atom_Å": 1.72, "the_last_copy_is_bonded": "O to 1 Si", "the_last_copy's_wavenumbers_cm-1": "209 257 594 617 926 3444"}}], "denser_layers": "With 31 copies PET-MAD's relaxations left no such layer: two copies came within bonding distance (21 starts); one of the slab's atoms left its site (11 starts). DFT didn't try that count. So the last row is where the search ended, and a real layer may saturate before or after it.", "lower_structures": ["In rev-vdW-DF2, with 24 in the cell, a start in which two copies came within bonding distance ended 0.37 eV a cell lower, so that layer is at best metastable.", "In rev-vdW-DF2, with 30 in the cell, a start in which one of the slab's atoms left its site ended 0.27 eV a cell lower, so that layer is at best metastable."], "whether_the_methods_agree_on_further_copies": {"margin_eV": 0.05, "on_each_member's_sign": {"agree": 4, "disagree": 0}, "on_each_pair's_order": {"agree": 4, "disagree": 0, "too_close_to_tell": 2}}, "doubts": ["Some of these results are doubtful; see the notes after them."], "notes_on_the_results": {"doubts": ["With 12, 15, 18, 21, 24, 30 in the cell, atoms of the slab move by up to 1.7 Å, which the listed structures don't show. So those energies include a lifting of atoms or a rebuilding of the face, which wasn't searched for itself. They can lie several eV a cell above the lowest, so no further copy's energy is listed between such a row and the next."]}, "run_times": ["a search for a fragment's layers with the learned potential PET-MAD (159 atoms): 7,373 s on 16 vCPUs (AMD EPYC).", "anneals by molecular dynamics, and relaxations with a learned potential, and not DFT, 10 runs (89 to 147 atoms): 42 to 123 s each on one shared H100.", "relaxations with a learned potential, and not DFT, 10 runs (89 to 147 atoms): 1 to 5 s each on one shared H100.", "rev-vdW-DF2 relaxation of a slab in our DFT code, 43 runs (87 to 147 atoms): 33 to 387 s each on 16 vCPUs (AMD EPYC).", "rev-vdW-DF2 single point on a slab in our DFT code, with a search for lower electronic states, 12 runs (87 to 147 atoms): 16 to 482 s each on 16 vCPUs (AMD EPYC).", "r²SCAN+rVV10 single point on a slab in our DFT code, with a search for lower electronic states, 11 runs (87 to 147 atoms): 89 to 254 s each on 16 vCPUs (AMD EPYC).", "optB88-vdW single point on a slab in our DFT code, with a search for lower electronic states, 11 runs (87 to 147 atoms): 48 to 97 s each on 16 vCPUs (AMD EPYC).", "RPBE single point on a slab in our DFT code, with a search for lower electronic states, 11 runs (87 to 147 atoms): 24 to 70 s each on 16 vCPUs (AMD EPYC).", "rev-vdW-DF2 force constants of an adsorbate by finite differences in our DFT code, 10 runs (89 to 147 atoms): 232 to 297 s each on 16 vCPUs (AMD EPYC)."]}